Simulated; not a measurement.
{"formula": "Sr8PtIn2", "space_group": "C2/m", "property": "plasma frequency and Fermi velocity", "method": {"name": "r²SCAN", "program": "The DFT code and BoltzTraP2 26.3.1", "known_error": "In our tests on 28 metals, its plasma frequencies missed the measured ones by 13% in the median and were mostly too high, most of all in the magnets Fe and FeSn, at 1.7 and 2.6 times the measured."}, "notes": ["BoltzTraP2 interpolated the bands from 3094 irreducible k-points. The sums over the Fermi surface are at 300 K, without spin–orbit coupling. The plasma frequency is Drude's, unscreened. All electrons are taken to have one mean free path λ, which isn't calculated. Correlations that make electrons heavier are left out.", "These are the figures of the magnetic order that is given, and can change much with that order."], "caution": "The crystal's structure or ground state is in some doubt; see the notes after the results.", "structure": {"cell": {"a": 20.127, "b": 5.765, "c": 7.705, "beta": 108.31}, "sites": [["Sr", "4i", 0.0931, 0, 0.4134], ["Sr", "4i", 0.1504, 0, 0.9524], ["Sr", "4i", 0.2884, 0, 0.7033], ["Sr", "4i", 0.4755, 0, 0.2025], ["Pt", "2a", 0, 0, 0], ["In", "4i", 0.3197, 0, 0.2923]], "relaxed_in": "r²SCAN", "starting_structure": "a calculated one from the Alexandria database"}, "values": {"plasma_frequency_eV": 1.64, "rms_fermi_velocity_1e5_m_per_s": 2.35, "resistivity_times_mean_free_path_1e-16_ohm_m2": 47.2, "lowest_plasma_frequency_eV": 1.46, "highest_plasma_frequency_eV": 1.77, "resistivity_times_mean_free_path_along_best_axis_1e-16_ohm_m2": 42.6, "resistivity_times_mean_free_path_along_worst_axis_1e-16_ohm_m2": 56.1, "spin_polarisation_of_current_percent": 7}, "ground_state": {"method": "r²SCAN", "program": "dft", "energy_above_hull_meV_per_atom": 63, "magnetic_order": "ferromagnetic", "kind_of_order_is_decided_in_this_method": false}, "notes_on_the_results": {"notes": ["The plasma frequency is 1.77 eV along b, 1.67 at 13° from c and 1.46 at 13° from the normal to the bc plane, with a root mean square of 1.64.", "The resistivity times λ is 42.6 × 10⁻¹⁶ Ω m² along b, 44.8 at 16° from c and 56.1 at 16° from the normal to the bc plane, with a harmonic mean of 47.2.", "The mean plasma frequency is 1.20 eV for the majority spin and 1.12 eV for the minority spin, which add in squares. In these sums the two spins have 0.40 and 0.32 states per eV and atom, with root-mean-square velocities of 2.31 and 2.40 × 10⁵ m/s. With one relaxation time, the current's spin polarisation is 7%, in favour of the majority spin.", "The remaining notes are on the crystal's structure and ground state.", "The magnetic order is undecided, since the lowest states are too close to rank with confidence. DFT often gives a metal weak moments that the real one lacks, so this one's may not be real."]}, "run_times": {"this_property": ["r²SCAN single point with band energies, 13 runs (11 atoms, 243 k-points, spin-polarised): from 45 s (bands at 152 k-points) to 1.8 min (bands at 773 k-points) on 16 vCPUs (AMD EPYC), summing to 18 min.", "BoltzTraP2, band interpolation and Boltzmann transport, 5 runs (11 atoms, 15 bands): from 4 s (58 irreducible k-points) to 65 s (3,094 irreducible k-points) on 4 vCPUs (AMD EPYC), summing to 88 s.", "Together these used 4.8 vCPU-hours."]}}